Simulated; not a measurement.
{"material": "amorphous AlTaO₄ on Ge", "family": "amorphous insulators on silicon, germanium and other cubic channels", "design": {"channel": "Ge", "host": "Ta", "guest": "Al", "share": 0.5, "nitrogen": 0}, "what": "one cell of amorphous AlTaO₄", "formula": "Al18Ta18O72", "method": "Quenched from the melt with the learned potential PET-MAD, which also gave the vibrations, and relaxed with its cell in r²SCAN (our DFT code). The gap with vibrations is from one snapshot, so its difference from the gap at rest is noisy. A gap is at Γ. It passes over one filled level for every 20 anions, and up to as many empty ones that are spread over fewer than ten atoms. The optical permittivity is from r²SCAN in VASP.", "check_against_measurements": {"summary": "This method failed its check, against internal photoemission from one group on 12 channels and photoemission from seven groups on silicon. Between channels, a change in the insulator's conduction edge over the channel's valence edge was 0.68 eV off (root mean square), where 0.5 was allowed and predicting no change gives 0.70. A change of insulator was 0.69 eV off for electrons, against 0.64, and 0.87 for holes, against 0.92. Without silica, both were about twice as far off as predicting no change. Against internal photoemission, the conduction edges of insulators other than silica lay 0.5 eV too low on silicon, on average, and 0.5 eV too high on germanium. Barriers for holes were 0.7 eV too high on average, and Al₂O₃'s and HfO₂'s on silicon 0.9 to 2.3 eV too high. Nine of the alloy channels weren't compared, SiGe among them. The channel's gap, which the barrier for electrons subtracts, is unchecked, as are the density, the permittivity and the bonds.", "properties": {}}, "caveats": ["By our own rule, a cell is partly crystallised if its cations' strongest Bragg peak is over half a perfect crystal's. Glassy ones have 0.15 to 0.4 of it, and some lie between.", "The hybrid's gaps of these glasses can miss those of real films by about 2 eV either way. Silica's is 9.9 eV against a measured 8.9 (Afanas'ev and Stesmans, 2000)."], "quench_ps": 14.1, "partly_crystallised": false, "density_g_cm3": 5.357, "optical_permittivity_zz": 3.327, "gap_ev": {"r2scan": 4.18, "hse06": 5.302, "dielectric_dependent_pbe0": 6.562, "dielectric_dependent_pbe0_with_vibrations": 6.392}, "cations": {"Al": {"anions_around": 4.5, "median_bond_angstrom": 1.803}, "Ta": {"anions_around": 5.778, "median_bond_angstrom": 1.987}}, "largest_force_left_ev_angstrom": 0.031, "structure_from_learned_potential": {"lattice_angstrom": [[11.516, 0.0, 0.0], [0.0, 11.516, 0.0], [0.0, 0.0, 11.516]], "sites_fractional": [["O", 0.1607, 0.4104, 0.6512], ["Al", 0.3153, 0.1116, 0.3319], ["O", 0.9389, 0.7158, 0.9329], ["O", 0.9728, 0.2973, 0.7113], ["Ta", 0.4337, 0.4673, 0.8978], ["Al", 0.357, 0.6549, 0.7383], ["O", 0.0786, 0.8529, 0.2341], ["O", 0.969, 0.0907, 0.8413], ["Al", 0.9708, 0.494, 0.4074], ["O", 0.7767, 0.8771, 0.599], ["O", 0.0439, 0.6519, 0.1734], ["O", 0.1467, 0.6675, 0.9829], ["Ta", 0.2795, 0.003, 0.0593], ["O", 0.091, 0.0052, 0.05], ["O", 0.0475, 0.6254, 0.405], ["O", 0.143, 0.0054, 0.6577], ["Al", 0.1639, 0.7469, 0.1324], ["Al", 0.7578, 0.1591, 0.1316], ["O", 0.5821, 0.8288, 0.7716], ["O", 0.4227, 0.132, 0.7588], ["O", 0.8906, 0.0669, 0.1903], ["O", 0.0459, 0.0364, 0.3901], ["O", 0.6664, 0.6703, 0.4549], ["O", 0.3218, 0.5068, 0.7698], ["O", 0.5935, 0.2366, 0.137], ["Al", 0.2271, 0.3763, 0.7909], ["Ta", 0.721, 0.4985, 0.8631], ["O", 0.5241, 0.4832, 0.0429], ["O", 0.8661, 0.4675, 0.8015], ["O", 0.9215, 0.4858, 0.5527], ["O", 0.8129, 0.7747, 0.3284], ["O", 0.7632, 0.6504, 0.1285], ["O", 0.1873, 0.2168, 0.7901], ["Ta", 0.4023, 0.072, 0.6124], ["Ta", 0.832, 0.4505, 0.166], ["Ta", 0.0418, 0.0282, 0.2179], ["O", 0.7896, 0.9945, 0.382], ["O", 0.9881, 0.8331, 0.4533], ["O", 0.3533, 0.3252, 0.8735], ["O", 0.8607, 0.9272, 0.9286], ["Ta", 0.2374, 0.3391, 0.5146], ["O", 0.123, 0.434, 0.889], ["Al", 0.5706, 0.7406, 0.9031], ["O", 0.243, 0.2498, 0.3542], ["O", 0.3266, 0.458, 0.4513], ["O", 0.4579, 0.1227, 0.3067], ["O", 0.7031, 0.6575, 0.9054], ["O", 0.0454, 0.6137, 0.7411], ["Ta", 0.9913, 0.4696, 0.6939], ["Al", 0.5478, 0.8566, 0.1136], ["O", 0.773, 0.1616, 0.985], ["Ta", 0.8902, 0.9521, 0.4963], ["Ta", 0.8126, 0.7735, 0.0091], ["Al", 0.0885, 0.718, 0.8453], ["O", 0.4827, 0.7213, 0.0666], ["O", 0.5544, 0.4593, 0.4829], ["Ta", 0.5895, 0.5888, 0.571], ["Ta", 0.1161, 0.5118, 0.0299], ["O", 0.2621, 0.8427, 0.0666], ["Al", 0.1446, 0.0521, 0.5092], ["O", 0.5075, 0.6185, 0.2921], ["O", 0.3504, 0.9334, 0.6694], ["Ta", 0.6519, 0.9392, 0.6805], ["Ta", 0.4097, 0.5924, 0.144], ["O", 0.6703, 0.0328, 0.1811], ["O", 0.5795, 0.4164, 0.8342], ["O", 0.3523, 0.2373, 0.5698], ["Ta", 0.6899, 0.6547, 0.2841], ["Al", 0.4533, 0.484, 0.3714], ["O", 0.435, 0.4262, 0.2313], ["O", 0.2909, 0.0414, 0.4674], ["Al", 0.8154, 0.0683, 0.8843], ["O", 0.4533, 0.9787, 0.1089], ["O", 0.4663, 0.6388, 0.8521], ["O", 0.2765, 0.6576, 0.1991], ["Ta", 0.0472, 0.158, 0.7053], ["Al", 0.5307, 0.1027, 0.1804], ["O", 0.5559, 0.0217, 0.576], ["Al", 0.2236, 0.9087, 0.761], ["Al", 0.0117, 0.9649, 0.9237], ["Al", 0.319, 0.1627, 0.8688], ["O", 0.8081, 0.2958, 0.1839], ["O", 0.3171, 0.5215, 0.0167], ["O", 0.243, 0.7495, 0.768], ["O", 0.9352, 0.0707, 0.5995], ["Al", 0.7562, 0.9176, 0.2494], ["O", 0.6702, 0.476, 0.2338], ["O", 0.0976, 0.394, 0.4273], ["Ta", 0.9762, 0.7285, 0.3081], ["O", 0.1235, 0.1985, 0.5533], ["O", 0.9677, 0.4052, 0.275], ["O", 0.684, 0.5599, 0.6944], ["O", 0.7492, 0.4422, 0.0119], ["Al", 0.5671, 0.3841, 0.1565], ["O", 0.7185, 0.0503, 0.7689], ["O", 0.6452, 0.8462, 0.9939], ["O", 0.6291, 0.8155, 0.2376], ["O", 0.2322, 0.042, 0.2208], ["O", 0.0715, 0.1958, 0.1958], ["O", 0.849, 0.5665, 0.3134], ["O", 0.3349, 0.1555, 0.0216], ["Ta", 0.1168, 0.3279, 0.2686], ["O", 0.0853, 0.8704, 0.8355], ["O", 0.4492, 0.6569, 0.6152], ["O", 0.8561, 0.8555, 0.1409], ["O", 0.9631, 0.4736, 0.0578], ["O", 0.2663, 0.0053, 0.8832], ["O", 0.1808, 0.4217, 0.1562]]}, "structure_after_r2scan": {"lattice_angstrom": [[11.518, 0.069, 0.067], [0.069, 11.484, -0.077], [0.067, -0.077, 11.47]], "sites_fractional": [["O", 0.1594, 0.4095, 0.6529], ["Al", 0.3145, 0.1116, 0.329], ["O", 0.9407, 0.7155, 0.9337], ["O", 0.9704, 0.2988, 0.7113], ["Ta", 0.4336, 0.4648, 0.8975], ["Al", 0.3584, 0.6524, 0.7386], ["O", 0.0785, 0.8526, 0.2303], ["O", 0.9675, 0.0902, 0.8409], ["Al", 0.9701, 0.495, 0.4091], ["O", 0.7792, 0.8768, 0.6005], ["O", 0.0488, 0.6506, 0.169], ["O", 0.1503, 0.6708, 0.9808], ["Ta", 0.2791, 0.0032, 0.0553], ["O", 0.0919, 0.0044, 0.0482], ["O", 0.0472, 0.6254, 0.401], ["O", 0.1403, 0.0034, 0.6547], ["Al", 0.167, 0.7505, 0.1301], ["Al", 0.7575, 0.1609, 0.1333], ["O", 0.5833, 0.8233, 0.7723], ["O", 0.4218, 0.1284, 0.7542], ["O", 0.8909, 0.0703, 0.1906], ["O", 0.0449, 0.0381, 0.3888], ["O", 0.6694, 0.6689, 0.4579], ["O", 0.3223, 0.505, 0.7693], ["O", 0.593, 0.2379, 0.1359], ["Al", 0.2256, 0.3775, 0.7927], ["Ta", 0.7197, 0.4932, 0.8663], ["O", 0.5255, 0.4853, 0.0417], ["O", 0.868, 0.4706, 0.8067], ["O", 0.9195, 0.4879, 0.5545], ["O", 0.8113, 0.7774, 0.3306], ["O", 0.7643, 0.6515, 0.1296], ["O", 0.1852, 0.2173, 0.7909], ["Ta", 0.4028, 0.0679, 0.6065], ["Ta", 0.8318, 0.4498, 0.1688], ["Ta", 0.0411, 0.0298, 0.2176], ["O", 0.7888, 0.9986, 0.3839], ["O", 0.9896, 0.8354, 0.4493], ["O", 0.3511, 0.3238, 0.8728], ["O", 0.8599, 0.928, 0.9302], ["Ta", 0.2384, 0.3384, 0.5138], ["O", 0.1215, 0.4391, 0.891], ["Al", 0.5711, 0.7371, 0.9044], ["O", 0.2426, 0.2503, 0.353], ["O", 0.328, 0.4574, 0.4532], ["O", 0.4572, 0.1242, 0.3055], ["O", 0.7037, 0.6532, 0.9071], ["O", 0.0458, 0.6158, 0.7386], ["Ta", 0.9914, 0.4713, 0.6944], ["Al", 0.5472, 0.8563, 0.1144], ["O", 0.7755, 0.1651, 0.9866], ["Ta", 0.8888, 0.9536, 0.4966], ["Ta", 0.8127, 0.7731, 0.0107], ["Al", 0.0914, 0.7182, 0.844], ["O", 0.4861, 0.72, 0.0673], ["O", 0.5576, 0.4565, 0.4807], ["Ta", 0.5923, 0.5844, 0.5724], ["Ta", 0.1144, 0.5173, 0.0351], ["O", 0.2683, 0.8426, 0.0627], ["Al", 0.1443, 0.0506, 0.5071], ["O", 0.5049, 0.6228, 0.2977], ["O", 0.3483, 0.9311, 0.6634], ["Ta", 0.6511, 0.9362, 0.6828], ["Ta", 0.4107, 0.5932, 0.1465], ["O", 0.6712, 0.0347, 0.1818], ["O", 0.5794, 0.4087, 0.8362], ["O", 0.3524, 0.2352, 0.5678], ["Ta", 0.6874, 0.6579, 0.2872], ["Al", 0.4546, 0.4862, 0.3733], ["O", 0.4374, 0.4297, 0.2313], ["O", 0.2904, 0.0393, 0.4629], ["Al", 0.8135, 0.0687, 0.8845], ["O", 0.4545, 0.98, 0.1075], ["O", 0.4661, 0.6358, 0.8525], ["O", 0.2776, 0.6631, 0.201], ["Ta", 0.0462, 0.1591, 0.7053], ["Al", 0.5306, 0.1045, 0.1778], ["O", 0.5573, 0.0151, 0.5736], ["Al", 0.2218, 0.9074, 0.7567], ["Al", 0.0099, 0.9654, 0.9232], ["Al", 0.318, 0.1617, 0.8657], ["O", 0.8038, 0.2966, 0.1912], ["O", 0.3179, 0.5219, 0.0197], ["O", 0.2436, 0.7486, 0.7662], ["O", 0.9323, 0.0733, 0.5994], ["Al", 0.7547, 0.919, 0.2519], ["O", 0.6687, 0.4813, 0.236], ["O", 0.0985, 0.3958, 0.4282], ["Ta", 0.9751, 0.7289, 0.3066], ["O", 0.1236, 0.1979, 0.5533], ["O", 0.9654, 0.4034, 0.2789], ["O", 0.6825, 0.5498, 0.6968], ["O", 0.7479, 0.4388, 0.0163], ["Al", 0.5706, 0.387, 0.1541], ["O", 0.7135, 0.0489, 0.7728], ["O", 0.646, 0.8449, 0.9945], ["O", 0.627, 0.8179, 0.24], ["O", 0.2314, 0.0419, 0.2186], ["O", 0.0719, 0.1963, 0.1937], ["O", 0.85, 0.5699, 0.3131], ["O", 0.338, 0.1536, 0.0186], ["Ta", 0.1159, 0.3289, 0.2677], ["O", 0.0835, 0.8704, 0.8326], ["O", 0.4504, 0.6526, 0.6142], ["O", 0.8566, 0.8566, 0.1429], ["O", 0.9628, 0.4713, 0.0616], ["O", 0.2651, 0.0048, 0.879], ["O", 0.1809, 0.4231, 0.1569]]}, "run_times": ["r²SCAN and HSE06 on the channel's crystal in our DFT code (8 atoms): 44 s on 16 vCPUs (Intel Xeon).", "melt, quench and vibrations of the glass with PET-MAD, 6 runs (108 atoms): 1,697 to 1,790 s each on 4 vCPUs (AMD EPYC).", "r²SCAN relaxation of the glass in our DFT code, 6 runs (108 atoms): 125 to 575 s each on 16 vCPUs (AMD EPYC).", "levels of the glass in our DFT code, once with HSE06 and twice with dielectric-dependent PBE0, 6 runs (108 atoms): 189 to 618 s each on 16 vCPUs (AMD EPYC, Intel Xeon).", "melt and quench of the insulator on the channel with PET-MAD, 10 runs (236 atoms): 1,163 to 2,434 s each on 16 vCPUs (AMD EPYC).", "r²SCAN relaxation of the stack in our DFT code, 10 runs (236 atoms): 237 to 800 s each on 16 vCPUs (AMD EPYC, Intel Xeon)."]}